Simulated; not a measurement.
{"formula": "Sr3TeO6", "space_group": "P-1", "property": "spin–orbit splittings at the band edges", "method": {"name": "r²SCAN with spin–orbit coupling", "program": "dft", "known_error": "In our tests on 11 semiconductors with no atom heavier than tellurium, r²SCAN's split-off energies were typically 5% under the measured ones (in Carrier and Wei, arXiv:cond-mat/0403409), while its gaps are usually too narrow, and its spin splittings have had only one test against measurement (Sakano et al., arXiv:1205.3005)."}, "notes": ["The bands, and so the gap, were made self-consistent with spin–orbit coupling, with no atom moved.", "The crystal has an inversion, which with time reversal keeps every level twofold, so no band's spins are split.", "The remaining notes are on the crystal's structure and ground state.", "The gap in r²SCAN is typically 20 to 30% too narrow, by our tests."], "structure": {"cell": {"a": 11.736, "b": 11.768, "c": 11.78, "alpha": 119.79, "beta": 119.68, "gamma": 90.3}, "sites": [["Sr", "2i", 0.0797, 0.3708, 0.2419], ["Sr", "2i", 0.1146, 0.3697, 0.7267], ["Sr", "2i", 0.1293, 0.9242, 0.2856], ["Sr", "2i", 0.138, 0.8669, 0.7239], ["Sr", "2i", 0.2144, 0.2685, 0.9973], ["Sr", "2i", 0.2746, 0.7337, 0.4662], ["Sr", "2i", 0.2763, 0.7787, 0.0563], ["Sr", "2i", 0.2774, 0.2802, 0.4982], ["Sr", "2i", 0.352, 0.1179, 0.7404], ["Sr", "2i", 0.3616, 0.1278, 0.2047], ["Sr", "2i", 0.3759, 0.6495, 0.7668], ["Sr", "2i", 0.3835, 0.609, 0.2235], ["Te", "1a", 0, 0, 0], ["Te", "1b", 0, 0, 0.5], ["Te", "1c", 0, 0.5, 0], ["Te", "1d", 0.5, 0, 0], ["Te", "1e", 0.5, 0.5, 0], ["Te", "1f", 0.5, 0, 0.5], ["Te", "1g", 0, 0.5, 0.5], ["Te", "1h", 0.5, 0.5, 0.5], ["O", "2i", 0.0075, 0.6795, 0.1504], ["O", "2i", 0.0816, 0.3575, 0.4569], ["O", "2i", 0.0904, 0.8693, 0.0233], ["O", "2i", 0.1026, 0.0408, 0.9301], ["O", "2i", 0.1103, 0.6082, 0.4826], ["O", "2i", 0.1125, 0.1304, 0.5087], ["O", "2i", 0.1138, 0.5762, 0.9628], ["O", "2i", 0.1153, 0.1014, 0.725], ["O", "2i", 0.1259, 0.8912, 0.4971], ["O", "2i", 0.1391, 0.6008, 0.7291], ["O", "2i", 0.1482, 0.1467, 0.2162], ["O", "2i", 0.1655, 0.5056, 0.1722], ["O", "2i", 0.3276, 0.4888, 0.4823], ["O", "2i", 0.3353, 0.8318, 0.3369], ["O", "2i", 0.3392, 0.3964, 0.958], ["O", "2i", 0.3561, 0.8995, 0.9817], ["O", "2i", 0.3789, 0.108, 0.5235], ["O", "2i", 0.3931, 0.8769, 0.7666], ["O", "2i", 0.3951, 0.4424, 0.7816], ["O", "2i", 0.3998, 0.129, 0.9891], ["O", "2i", 0.4078, 0.3796, 0.2699], ["O", "2i", 0.443, 0.6615, 0.0608], ["O", "2i", 0.4803, 0.0087, 0.332], ["O", "2i", 0.4982, 0.6653, 0.4975]], "relaxed_in": "r²SCAN", "starting_structure": "a measured one from the Crystallography Open Database"}, "values": {"r²SCAN_gap_without_the_coupling_eV": 4.07, "r²SCAN_gap_with_the_coupling_eV": 4.07, "valence_top_at": "Γ", "conduction_bottom_at": "Γ", "valence_spin_splitting_meV": 0, "valence_spin_splitting_coefficient_α_eV_Å": 0, "conduction_spin_splitting_meV": 0, "conduction_spin_splitting_coefficient_α_eV_Å": 0}, "ground_state": {"method": "r²SCAN", "program": "dft", "energy_above_hull_meV_per_atom": 0, "magnetic_order": "none"}, "notes_on_the_results": {"notes": ["Without the coupling, neither edge is a threefold level that lies clear of the other bands, so no split-off energy is given."]}, "run_times": {"this_property": ["r²SCAN+SOC single point with band energies (80 atoms, 12 k-points, with a search for the band edges over many further k-points): 3.0 min on 16 vCPUs (AMD EPYC)."]}}